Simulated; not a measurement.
{"formula": "BaAg2GeS4", "space_group": "I222", "property": "refractive index and optical absorption", "method": {"name": "r²SCAN by independent particles, moved to HSE06's gap, without excitons, local fields, phonons or spin–orbit coupling", "program": "dft", "known_error": "In our tests on 54 crystals with direct gaps over 1.2 eV, it missed the refractive index measured below the gap by 3% on average, while Abbe numbers were about a quarter too high, and absorption near the edge was often only half the measured."}, "notes": ["The onsets share the error of HSE06's gap. In our tests on 80 compounds of Cu or Ag, HSE06 missed the measured gap by 0.35 eV on average, and was usually too narrow.", "Coordinates of k are in the reciprocal axes of the conventional cell.", "The remaining notes are on the crystal's structure and ground state.", "r²SCAN puts Cu's and Ag's filled d levels too high, so such a compound's gap is typically 0.6 to 1.1 eV too narrow, and can close."], "caution": "Some of these results are doubtful; see the notes after them.", "structure": {"cell": {"a": 6.743, "b": 7.038, "c": 8.059}, "sites": [["Ag", "4i", 0, 0, 0.3063], ["Ba", "2b", 0.5, 0, 0], ["Ge", "2d", 0, 0.5, 0], ["S", "8k", 0.1896, 0.315, 0.1577]], "relaxed_in": "r²SCAN", "starting_structure": "a calculated one from the Open Quantum Materials Database"}, "values": {"refractive_index_at_long_wavelengths": 2.4, "electronic_permittivity": 5.76, "refractive_index_at_589_nm": 2.55, "refractive_index_at_589_nm_by_polarisation": {"along a": 2.6, "along b": 2.59, "along c": 2.44}, "birefringence_at_long_wavelengths": 0.128, "birefringence_at_589_nm": 0.158, "abbe_number": null, "onset_of_direct_absorption_at_1_per_μm_eV": 3.05, "onset_above_band_gap_eV": 1.37, "onset_of_direct_absorption_at_10_per_μm_eV": 3.58, "direct_absorption_at_589_nm_per_μm": 0.13, "efficiency_of_an_ideal_solar_cell_0.5_μm_thick_by_direct_absorption_percent": 5.9}, "ground_state": {"method": "r²SCAN", "program": "dft", "energy_above_hull_meV_per_atom": 0, "magnetic_order": "none"}, "notes_on_the_results": {"notes": ["Every transition is moved up by 0.64 eV, which makes the least direct gap 1.80 eV, as in HSE06. The band gap in HSE06 is 1.67 eV, and without phonons nothing is absorbed between the two.", "The transition across r²SCAN's least direct gap, at the zone-boundary point k = (0, 0, 1), is weak: its Kane energy 2|p|²/m is 0.07 eV, as a mean over polarisations (0.00 along a, 0.00 along b and 0.20 along c). The first transition at that point whose mean Kane energy is 1 eV or more lies 1.83 eV higher.", "Direct absorption that is under 1 per μm, but can still matter in a thick piece, begins at the least direct gap of 1.80 eV.", "Some polarisation reaches 1 per μm at 2.84 eV, and at 3.14 eV all of them do, a spread of 0.30 eV. By axis, it is first reached at 2.84 eV along a, 3.13 eV along b and 3.14 eV along c.", "Up to 9 eV, the mean ε₂, smoothed by 0.1 eV, has peaks of 7.6 at 5.1 eV and 8.0 at 6.8 eV.", "Light of 589 nm lies above the direct gap, so the index there is the real part of a complex one, which we haven't tested and which can change fast with the wavelength. The mean index rises by 0.1226 from 656 to 486 nm, for an Abbe number of 12.6, which doesn't count, since the crystal absorbs at or near those wavelengths.", "Sunlight (AM1.5G) offers 23.3 mA/cm² above the band gap of 1.67 eV, of which a film 500 nm thick on a mirror, with no reflection at its front, absorbs 4.8 by direct transitions. With only the radiative loss of a perfect absorber with that gap, a film's efficiency would be 5.9%."]}, "run_times": {"this_property": ["HSE06 single point (8 atoms, 96 k-points): 19 s on 16 vCPUs (AMD EPYC).", "r²SCAN single point with independent-particle optics, 2 runs (8 atoms, 96 k-points): 14 s (1 k-point for the optics, 18 empty bands) and 2.3 min (41 empty bands, k·p interpolation between the k-points) on 4 vCPUs (AMD EPYC).", "Together these used 15 vCPU-minutes."]}}